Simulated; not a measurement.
{"formula": "LaSc2Ag2", "space_group": "P4/mbm", "property": "electric field gradients and quadrupole couplings", "method": {"name": "r²SCAN", "program": "dft", "known_error": "These runs use the DFT code's usual PAW data, as the ground state did."}, "notes": ["The gradients are for atoms at rest. Vzz is the tensor's principal value of largest size. A coupling is the size of eQVzz/h, for the isotope's tabulated quadrupole moment Q (Stone, IAEA, INDC(NDS)-0833, 2021).", "The gradients are those of the magnetic state, whose order, uneven filling of the orbitals or slight distortion can give a site a gradient or an asymmetry that the structure's symmetry forbids. Where it makes a site's atoms differ, the largest is given. An NQR line leaves out the hyperfine field of that order, which would split it."], "caution": "Some of these results are doubtful; see the notes after them.", "structure": {"cell": {"a": 8.171, "c": 3.594}, "sites": [["La", "2a", 0, 0, 0], ["Sc", "4h", 0.1594, 0.6594, 0.5], ["Ag", "4g", 0.3747, 0.8747, 0]], "relaxed_in": "r²SCAN", "starting_structure": "a calculated one from the Alexandria database"}, "values": {"sites": {"La": {"Vzz_1e21_V_per_m2": 15.1, "asymmetry": 0.0, "isotope": "139La", "quadrupole_coupling_size_MHz": 75.2, "highest_NQR_line_MHz": 16.1}, "Sc": {"Vzz_1e21_V_per_m2": -2.52, "asymmetry": 0.97, "Vzz_axis": "along c", "isotope": "45Sc", "quadrupole_coupling_size_MHz": 13.4, "highest_NQR_line_MHz": 2.58}, "Ag": {"Vzz_1e21_V_per_m2": -8.93, "asymmetry": 0.02}}}, "ground_state": {"method": "r²SCAN", "program": "dft", "energy_above_hull_meV_per_atom": 121, "magnetic_order": "antiferromagnetic"}, "notes_on_the_results": {"notes": ["At La and Ag, a coarser mesh of k-points may change the gradient by up to a quarter, or by 0.04 × 10²¹ V/m² where it is small.", "Where the asymmetry is near 1, Vzz's sign and axis say little.", "The remaining notes are on the crystal's structure and ground state.", "Only some starts reach its moments, and DFT often gives such a metal moments that the real one lacks, so this one's may not be real."]}, "run_times": {"this_property": ["r²SCAN single point with electric field gradients (20 atoms, 384 k-points, spin-polarised): 2.4 min on 16 vCPUs (Intel Xeon).", "r²SCAN single point with electric field gradients on a coarser k-mesh as a check (20 atoms, 180 k-points, spin-polarised): 16 min on 4 vCPUs (Intel Xeon).", "Together these used 1.7 vCPU-hours."]}}